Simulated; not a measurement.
{"formula": "BaAg2GeTeS3", "space_group": "P1", "property": "Raman spectrum", "method": {"name": "harmonic modes at Γ, from force constants by displacements in r²SCAN+rVV10, and Born charges and Raman tensors by perturbation theory in r²SCAN, with Placzek's formula for a powder's areas at 532 nm and 300 K, off resonance", "program": "The DFT code, with our own scripts for the modes, their symmetries and their areas", "known_error": "In our tests on 40 insulators, half of 110 measured Raman lines were met within 1.4%, and nine in ten within 7%; the line of largest area was the one that is measured strongest in 8 of 10 crystals (whose spectra we took from memory), and no efficiency was set against a measured one."}, "notes": ["Strongest means of largest area. Widths aren't calculated, and a narrow line may stand taller.", "Only a few kinds of bond are examined in naming a mode's motion, so it may also stretch others.", "Stability away from Γ wasn't calculated.", "The values leave out spin–orbit coupling.", "The remaining notes are on the crystal's structure and ground state.", "r²SCAN+rVV10 puts Cu's and Ag's filled d levels too high, so such a compound's gap is typically 0.6 to 1.1 eV too narrow, and can close."], "caution": "Some of these results are doubtful; see the notes after them.", "values": {"lines_allowed_by_symmetry": 21, "strongest_line_cm-1": 357, "strongest_line_percent_of_area": 29, "strongest_line_efficiency_1e-9_per_cm_per_sr": 2400, "total_efficiency_1e-9_per_cm_per_sr": 8500, "lines": [{"frequency_cm-1": 34, "symmetry": "A", "area_percent_of_strongest": null, "kinetic_energy_and_motion": "Ag 81%"}, {"frequency_cm-1": 41, "symmetry": "A", "area_percent_of_strongest": null, "kinetic_energy_and_motion": "Ag 40%, Ba 37%"}, {"frequency_cm-1": 49, "symmetry": "A", "area_percent_of_strongest": null, "kinetic_energy_and_motion": "Ag 51%, Ba 30%"}, {"frequency_cm-1": 56, "symmetry": "A", "area_percent_of_strongest": 19, "kinetic_energy_and_motion": "Ag 62%, Te 17%"}, {"frequency_cm-1": 59, "symmetry": "A", "area_percent_of_strongest": 16, "kinetic_energy_and_motion": "Ag 75%, Ba 16%"}, {"frequency_cm-1": 72, "symmetry": "A", "area_percent_of_strongest": 16, "kinetic_energy_and_motion": "Ag 52%, Ba 24%, Te 16%"}, {"frequency_cm-1": 86, "symmetry": "A", "area_percent_of_strongest": 4, "kinetic_energy_and_motion": "Ag 37%, Ba 24%, Te 22%"}, {"frequency_cm-1": 102, "symmetry": "A", "area_percent_of_strongest": "<1", "kinetic_energy_and_motion": "Ge 38%, S 30%, Ba 21%"}, {"frequency_cm-1": 119, "symmetry": "A", "area_percent_of_strongest": 3, "kinetic_energy_and_motion": "Ba 51%, Te 40%"}, {"frequency_cm-1": 132, "symmetry": "A", "area_percent_of_strongest": 20, "kinetic_energy_and_motion": "Ge 28%, Te 27%, S 27%"}, {"frequency_cm-1": 141, "symmetry": "A", "area_percent_of_strongest": 4, "kinetic_energy_and_motion": "S 64%, Te 15%"}, {"frequency_cm-1": 158, "symmetry": "A", "area_percent_of_strongest": 13, "kinetic_energy_and_motion": "S 43%, Te 30%, Ag 25%"}, {"frequency_cm-1": 162, "symmetry": "A", "area_percent_of_strongest": 2, "kinetic_energy_and_motion": "S 68%, Ag 16%"}, {"frequency_cm-1": 185, "symmetry": "A", "area_percent_of_strongest": 7, "kinetic_energy_and_motion": "S 90%"}, {"frequency_cm-1": 203, "symmetry": "A", "area_percent_of_strongest": 54, "kinetic_energy_and_motion": "S 76%"}, {"frequency_cm-1": 222, "symmetry": "A", "area_percent_of_strongest": 25, "kinetic_energy_and_motion": "S 74%"}, {"frequency_cm-1": 223, "symmetry": "A", "area_percent_of_strongest": 42, "kinetic_energy_and_motion": "Ge 53%, Te 25%, S 21%"}, {"frequency_cm-1": 274, "symmetry": "A", "area_percent_of_strongest": 13, "kinetic_energy_and_motion": "S 84%"}, {"frequency_cm-1": 357, "symmetry": "A", "area_percent_of_strongest": 100, "kinetic_energy_and_motion": "S 90%; stretches Ge–S"}, {"frequency_cm-1": 377, "symmetry": "A", "area_percent_of_strongest": 4, "kinetic_energy_and_motion": "S 69%, Ge 30%; stretches Ge–S"}, {"frequency_cm-1": 386, "symmetry": "A", "area_percent_of_strongest": 4, "kinetic_energy_and_motion": "S 69%, Ge 31%; stretches Ge–S"}], "optical_modes_by_where_symmetry_allows_them": {"Raman and infrared": "21A"}, "mean_electronic_permittivity": 6.81}, "structure": {"cell": {"a": 6.277, "b": 6.355, "c": 6.509, "alpha": 112.88, "beta": 114.03, "gamma": 98.78}, "sites": [["Ag", "1a", 0, 0, 0], ["Ag", "1a", 0.4074, 0.3532, 0.0298], ["Ba", "1a", 0.2233, 0.6607, 0.5462], ["Ge", "1a", 0.6632, 0.1142, 0.4728], ["Te", "1a", 0.0145, 0.497, 0.9019], ["S", "1a", 0.3162, 0.1445, 0.4726], ["S", "1a", 0.6607, 0.1095, 0.1278], ["S", "1a", 0.7252, 0.79, 0.5029]], "relaxed_in": "r²SCAN+rVV10", "starting_structure": "a calculated one from the Open Quantum Materials Database"}, "ground_state": {"method": "r²SCAN+rVV10", "program": "dft", "energy_above_hull_meV_per_atom": 50, "magnetic_order": "none"}, "notes_on_the_results": {"notes": ["Its lines under 50 cm⁻¹ aren't counted among the strongest, in the shares or in the efficiencies. They lie close to the laser's own line, and their areas go nearly as the inverse square of an unsure frequency. As calculated, and in percent of the strongest line above 50 cm⁻¹, those areas are 126 at 34, 25 at 41 and 19 at 49 cm⁻¹.", "In the vibration at 357 cm⁻¹, with the largest move of an atom taken as 0.1 Å, the first-order changes of length include +0.08 to +0.12 Å for Ge–S (2.22 to 2.23 Å long), −0.05 to −0.02 Å for Ag–S (2.46 to 2.80 Å long, and changing most at 2.67), −0.04 Å for Ge–Te (2.58 Å long) and −0.05 to 0.00 Å for Ba–S (3.28 to 3.62 Å long, and changing most at 3.28).", "For the three strongest lines above 50 cm⁻¹, the sites with at least 15% of the kinetic energy are: S2 (38%), S3 (28%) and S1 (24%) in the A line at 357 cm⁻¹; S3 (49%) and S1 (24%) in the A line at 203 cm⁻¹; Ge (53%) and Te (25%) in the A line at 223 cm⁻¹. An element's sites are numbered in the structure's order.", "With a least direct gap of only 0.73 eV in r²SCAN+rVV10, the Raman strengths are rough, and in our test a gap of 1.2 eV gave ZnO the wrong strongest line. They grow fast as a gap narrows, so any error in the gap shows in them, and a laser of 2.33 eV that is near the real gap, or above it, gives other strengths, by resonance.", "Polar modes are given at their transverse frequencies, with only the Raman area that is scattered within about 15 cm⁻¹ of those. Their longitudinal and oblique waves scatter at other frequencies, up to 404 cm⁻¹, and are left out of the lines, the total and the shares."]}, "run_times": {"this_property": ["r²SCAN+rVV10 finite-difference Γ-point phonons with their ground state (8 atoms, 6×6×6 k-mesh): 3.9 min on 16 vCPUs (AMD EPYC).", "r²SCAN DFPT permittivity and Born charges with their ground state (8 atoms, 6×6×6 k-mesh, further k-points of its own for the field's response): 3.3 min on 16 vCPUs (Intel Xeon).", "r²SCAN DFPT Raman tensors and χ⁽²⁾ with their ground state (8 atoms, 4×4×4 k-mesh, 648-point k-mesh for the density and further k-points of its own for the field's response): 32 min on 16 vCPUs (Intel Xeon).", "Together these used 10 vCPU-hours."]}}